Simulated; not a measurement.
{"what": "Modifying a surface, as before an etch: OH replaced by Cl, on AlN(10-10), with one OH on each top Al and one H on each top N", "coverage": "1 exchange in the cell, which is 1.1 per nm², or 1/6 for each (1×1) cell of the unreconstructed face", "series": "The coverage changes, through 1, 2, 4 and 6 in the cell.", "method": "Plane-wave PAW DFT in our DFT code, with a smooth cutoff centred on 570 eV, a Γ-centred 2×2 mesh, a dipole correction, and Gaussian smearing of 0.02 eV, extrapolated to zero. Slabs and gases were relaxed in r²SCAN+rVV10. RPBE, rev-vdW-DF2 and HSE06 are single points on the r²SCAN+rVV10 structures and lattice, and of those only rev-vdW-DF2 has dispersion. The cell keeps the untreated lattice, so a modified layer can be strained. Energies have no zero-point, thermal or spin–orbit terms, and none is a barrier. Each slab's energy had a search for lower electronic states, spin-polarised ones included (a lighter one in HSE06). Each gas is the lowest of a few shapes, in each functional's own lowest spin, which needn't be the measured ground state.", "starting_surface": "Al₄₈H₂₄N₄₈O₁₂, over 92.6 Å². The slab was cut from the bulk crystal, with 4 bilayers and the same ending on its back. That and the lowest 2 bilayers are held. The best arrangements from annealing with the learned potential PET-MAD-S were at most 0.01 eV lower in DFT.", "search": "Basin hopping with short anneals, on the learned potentials PET-MAD-XS and PET-MAD-S (1.6), which have no spin, tried 5,217 structures, with the added atoms on the surface, in its bonds and beneath it. The lowest structures with other added elements were also tried here, first on a learned potential. The surface's own atoms could move, but none was added or lost beyond the exchange, which fixes only the net composition. A structure didn't count if a molecule had come off (but for a hydride that hydrogen bonds hold), if two like added atoms had bonded, if one lay among the held atoms, or if it stood over 6 Å above the starting top. DFT calculated 7 of them and relaxed 5, with PET-MAD-S choosing the optimiser's steps. The lowest in this cell needn't be the real surface's form, nor one that it can reach.", "known_errors": "This surface's values haven't been checked against measurements. On elemental metals, r²SCAN+rVV10 overbound 14 measured adatoms by a mean 12% of their bonds (0.41 eV), and RPBE erred by 5%. Against nine measured enthalpies of reactions among main-group gases, the bare electronic energies were off by a mean 2% (0.16 eV) in r²SCAN+rVV10, 8% in RPBE, 5% in rev-vdW-DF2 and 2% in HSE06. Against four of tungsten's fluorides, which also lack spin–orbit coupling, r²SCAN+rVV10 overbound by a mean 7% (0.9 eV). Removal energies haven't been checked against measurements, and aren't etch rates. They can jump by several eV between coverages, with how well the hole heals. Of about 1,600 whose remaining atoms another calculation also reached, a fifth were over 10% lower with the rest in its lowest known form. RPBE's removal energies can be far below the others'. In one test each on Si, TiN and HfO₂, relaxing the slabs in RPBE at its own volume raised them by 1, 5 and 19% (up to 0.65 eV), which closed under a fifth of that difference. A second search, twice as hard and from another seed, ended over 0.05 eV a cell above or below the first in 3 of 78 plain overlayers, and in 33 of 76 rebuilt layers. Those 33 differed by a median 3% of the mean reaction energy (0.04 eV), and four by over 10%. On the same structures and one k-point, VASP differed from our DFT code by a mean 0.7% in both 173 reaction energies (0.01 eV) and 100 removal energies (0.03 eV).", "lowest_structure_in_r²SCAN+rVV10": "The added atoms lie on the surface, and break none of its back bonds.", "reaction_energies_eV (negative is downhill)": [{"reaction": "OH(surface) + HCl(g) → Cl(surface) + H₂O(g)", "mean_from_the_starting_surface": {"r²SCAN+rVV10": -0.19, "RPBE": -0.12, "rev-vdW-DF2": -0.17, "HSE06": -0.18}, "methods_on_its_sign": "they agree, but in r²SCAN+rVV10 the starting surface's own lower form could account for its being downhill"}, {"reaction": "OH(surface) + 1/2 Cl₂(g) → Cl(surface) + 1/2 O₂(g) + 1/2 H₂(g)", "mean_from_the_starting_surface": {"r²SCAN+rVV10": 1.33, "RPBE": 1.34, "rev-vdW-DF2": 1.4, "HSE06": 1.46}, "methods_on_its_sign": "they agree"}], "the_modified_layer": {"about": "All in r²SCAN+rVV10, as means over each group. For the surface's own atoms, two numbers are the values before and after the modification. Bonds are judged by distance. A back bond joins two of the starting surface's atoms, other than H and terminal groups, and counts as broken once it's 25% longer or another atom has gone into it. ICOHP (more negative for a stronger covalent bond, and not a bond energy) and the bond order ICOBI come from our DFT code's own, still provisional projection, and compare only between bonds of the same elements. Bader's charges are left out where their basins are in doubt. Löwdin's depend on the projection, and show only trends.", "added_atoms": [{"atoms": "1 Cl, bonded to 1 Al", "height_over_those_Å": 2.09, "Bader_charge_e": -0.83, "Löwdin_charge_e": -0.32, "Cl–Al": {"length_Å": 2.157, "ICOHP_eV": -6.95, "ICOBI": 0.79}}], "lowest_and_highest_added_atom_over_the_starting_top_Å": [-0.08, -0.08], "mean_distance_to_the_nearest_like_added_atom_Å": {"Cl": 9.95}, "the_surface's_atoms": [{"atoms": "1 Al, bonded to 1 Cl of the added atoms", "rise_Å": -0.02, "Bader_charge_e": [2.52, 2.5], "change_of_Löwdin_charge_e": -0.15, "back_bonds_an_atom": {"before": 3.0, "kept": 3.0}, "kept_back_bonds": {"to": "N", "length_Å": [1.893, 1.882], "ICOHP_eV": [-5.43, -5.47], "ICOBI": [0.576, 0.599]}}], "broken_back_bonds_in_the_cell": 0}, "levels_eV": {"about": "The edges are the highest filled and lowest empty levels on the mesh, from the vacuum over the top face. The whole slab's are often states of its untreated back, so the upper half's take only levels with a third or more of their weight above about the starting slab's middle, and can jump by 1 eV or more as a level crosses that share. They are a thin slab's, which may be surface states, and aren't the bulk's ionisation energy or electron affinity.", "edges": {"r²SCAN+rVV10": {"before": {"whole_slab": [-6.93, -1.84], "upper_half": [-6.93, -1.84]}, "after": {"whole_slab": [-7.26, -2.15], "upper_half": [-7.26, -2.15]}}, "HSE06": {"before": {"whole_slab": [-7.52, -1.68], "upper_half": [-7.52, -1.68]}, "after": {"whole_slab": [-7.87, -1.99], "upper_half": [-7.87, -1.99]}}}, "rise_of_the_vacuum_level_over_the_held_atoms'_potential": {"r²SCAN+rVV10": 0.34, "RPBE": 0.33, "rev-vdW-DF2": 0.33, "HSE06": 0.35}}, "other_structures": {"others_that_r²SCAN+rVV10_relaxed_to_within_0.01_to_0.2_eV_a_cell": 1}, "structure": {"about": "Relaxed in r²SCAN+rVV10, in Cartesian Å, and without its 90 deepest atoms.", "cell": [[10.556, 0.0, 0.0], [-4.685, 8.773, 0.0], [0.0, 0.0, 33.0]], "added": ["Cl 5.83 5.33 15.24"], "others": ["H 3.59 4.13 15.43", "H 8.93 1.26 15.31", "H 1.08 2.70 15.31", "H 1.57 8.60 15.29", "H -1.00 7.19 15.23", "O 0.85 8.20 14.79", "O 8.22 0.87 14.79", "O 0.37 2.30 14.79", "O 3.00 3.73 14.79", "O -1.74 6.77 14.79", "H 6.98 3.40 14.05", "H 4.19 1.98 14.03", "H 1.46 0.53 14.03", "H 1.85 6.39 14.02", "H -0.87 4.94 14.02", "H 4.59 7.85 14.02", "Al -2.11 7.29 13.19", "Al 2.92 4.36 13.17", "Al 0.20 2.90 13.17", "Al 0.61 8.75 13.16", "Al 8.03 1.43 13.16", "Al 5.67 5.85 13.15", "N 7.14 3.11 13.08", "N 1.66 0.18 13.08", "N 4.40 1.65 13.08", "N -0.68 4.57 13.08", "N 2.06 6.04 13.08", "N 4.79 7.51 13.07", "N 7.32 6.06 12.28", "N 4.58 4.60 12.26", "Al -2.35 4.40 12.24", "N -0.89 1.68 12.24", "Al 5.46 2.94 12.24", "N 1.84 3.13 12.24", "N 6.92 0.22 12.24", "Al 2.72 1.48 12.23", "Al -0.01 0.03 12.23", "N -0.49 7.53 12.23", "Al 0.38 5.87 12.23", "Al 3.12 7.33 12.23"]}, "run_times": ["r²SCAN+rVV10 relaxation of the starting surface in our DFT code, with other functionals' single points (132 atoms): 352 s on 16 vCPUs (AMD EPYC).", "r²SCAN+rVV10 relaxations of a gas in our DFT code, with other functionals' single points, 5 runs (2 to 3 atoms): 29 to 800 s each on 8 vCPUs (AMD EPYC).", "relaxations with the treatment undone, on the learned potential PET-MAD-S (1.6): 370 s on 16 vCPUs (Intel Xeon).", "HSE06 single points in our DFT code, from r²SCAN+rVV10's states, 2 runs (131 to 132 atoms): 397 to 659 s each on 32 vCPUs (AMD EPYC, AMD EPYC 9755).", "basin hopping on the learned potentials PET-MAD-XS and PET-MAD-S (1.6), 2 runs (131 atoms): 1,478 to 2,151 s each on 16 vCPUs (AMD EPYC).", "r²SCAN+rVV10 relaxations of a coverage's candidates in our DFT code, with other functionals' single points (131 atoms): 1,228 s on 16 vCPUs (Intel Xeon).", "relaxations with a learned potential, and not DFT, 2 runs (131 atoms): 1 s each on one shared H100.", "a look for atoms to remove, on the learned potential PET-MAD-S (1.6): 1 s on 16 vCPUs (AMD EPYC)."]}